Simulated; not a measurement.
{"formula": "Lu2Cr2C3", "space_group": "C2/m", "property": "surface energy and work function", "of": {"face": "(2 0 -1)", "terminations": ["C, with Cr at 0.42 Å beneath it as cut", "Lu, with C at 0.42 Å beneath it as cut"]}, "method": {"name": "r²SCAN on a slab", "program": "dft", "known_error": "In our r²SCAN tests on four faces of Fe and Ni, work functions were 0.25 to 1.0 eV too low, and Fe's mean surface energy matched measurement; other magnets' are untested."}, "notes": ["The slab was started in the crystal's magnetic order, and no other was tried at the face.", "The surface stress is rough: in our test on one face of a metal, it went from 0.8 to 1.9 N/m with the mesh and the thickness.", "The moments are sizes, for each element's outermost atoms, however deep those lie. Each is within a sphere whose radius is about 0.4 of its atom's shortest bond, so a change in that bond at the face changes the value by that alone.", "The cut breaks 23.9 Lu–Cr (2.96 to 3.11 Å), 14.3 Lu–C (2.36 to 2.57 Å), 4.8 Cr–C (1.89 Å) and 4.8 Lu–Lu (3.41 Å) bonds per nm², for the two new faces together.", "The slab's two sides differ, so its energy and stress are their means, and any pair of numbers is in the order of the terminations.", "The slab is bare and stoichiometric. A learned potential (PET-OMat) chose its cut and starting positions, from which r²SCAN relaxed it, with its middle held. A reconstruction may have been missed, and no other thickness was tried.", "The remaining notes are on the crystal's structure and ground state.", "r²SCAN can give a metal moments that are too large, or that the real one lacks, and can choose the wrong order."], "values": {"mean_surface_energy_J_per_m2": 2.14, "work_function_eV": [4.37, 3.38], "mean_tensile_surface_stress_averaged_over_directions_N_per_m": -0.8, "outer_atoms_move_out_from_slab_middle_A": [{"C": -0.46}, {"Lu": -0.03}], "moment_within_spheres_of_topmost_atoms_μB": [{"Cr": 2.41}, {"Cr": 0.91}], "their_moment_within_spheres_in_the_crystal_μB": [{"Cr": 0.73}, {"Cr": 0.73}]}, "structure": {"cell": {"a": 10.391, "b": 3.307, "c": 5.404, "beta": 106.65}, "sites": [["Lu", "4i", 0.3912, 0, 0.6838], ["Cr", "4i", 0.1543, 0, 0.8827], ["C", "2a", 0, 0, 0], ["C", "4i", 0.2815, 0, 0.2364]], "relaxed_in": "r²SCAN", "starting_structure": "a calculated one from the Materials Project", "slab": {"atoms": 42, "thickness_A": 12.7, "surface_cell": {"a": 3.31, "b": 12.67, "gamma": 90.0}}}, "ground_state": {"method": "r²SCAN", "program": "dft", "energy_above_hull_meV_per_atom": 0, "magnetic_order": "antiferromagnetic"}, "run_times": {"this_property": ["The learned potential PET-OMat, first guess at the structure, which DFT may not use (14 atoms): 10 s on 4 vCPUs (AMD EPYC).", "The learned potential PET-OMat, screening and relaxations of candidate slabs, 3 runs (at most 96 atoms): from 42 s to 3.1 min (both of those: 1 face) on 16 vCPUs (Intel Xeon), summing to 6.7 min.", "r²SCAN relaxation in a fixed cell, 4 runs (spin-polarised, cell with vacuum): from 46 s (28 atoms, 44 k-points, 6 steps) to 6.8 min (28 atoms, 77 k-points, 8 steps) on 16 vCPUs (AMD EPYC), summing to 15 min.", "r²SCAN single point, 8 runs (spin-polarised): from 48 s (14 atoms, 1,360 k-points) to 3.9 min (56 atoms, 90 k-points, cell with vacuum) on 16 vCPUs (AMD EPYC), summing to 16 min.", "Together these used 10 vCPU-hours.", "These runs were for 4 cuts of its faces together."]}}